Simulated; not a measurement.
{"formula": "In3SbS6", "space_group": "P2_1/m", "property": "band gap", "method": {"name": "HSE06, without phonons or spin–orbit coupling, but for the values that name the coupling", "program": "dft", "known_error": "In our tests on 150 semiconductors to which it gave 1 to 4 eV, HSE06 missed the measured gap by 0.3 eV on average, and was up to about 1 eV too narrow in ionic ones."}, "notes": ["HSE06's band edges were sought on its k-mesh, at points where the ground state's bands lie at or near their edges, and where its own levels pointed to a narrower gap. So a place that symmetry doesn't fix is usually taken from those bands, and is only rough.", "The change that spin–orbit coupling makes to the gap is from HSE06 made self-consistent with it.", "Coordinates of k are in the reciprocal axes of the conventional cell."], "values": {"band_gap_eV": 2.28, "gap_type": "indirect", "valence_top_at": "Γ", "conduction_bottom_at": "near k = (0.25, 0, −0.26)", "least_direct_gap_eV": 2.32, "least_direct_gap_at": "near k = (0.25, 0, −0.26)", "band_gap_with_spin_orbit_eV": 2.25, "least_direct_gap_with_spin_orbit_eV": 2.28}, "structure": {"cell": {"a": 10.661, "b": 3.86, "c": 12.474, "beta": 116.49}, "sites": [["In", "2e", 0.0292, 0.25, 0.1329], ["In", "2e", 0.2212, 0.25, 0.7125], ["In", "2e", 0.6216, 0.25, 0.4696], ["Sb", "2e", 0.4109, 0.25, 0.0915], ["S", "2e", 0.0138, 0.25, 0.7531], ["S", "2e", 0.3505, 0.25, 0.3913], ["S", "2e", 0.475, 0.25, 0.7447], ["S", "2e", 0.6463, 0.25, 0.0896], ["S", "2e", 0.8345, 0.25, 0.4341], ["S", "2e", 0.8371, 0.25, 0.9185]], "relaxed_in": "r²SCAN+rVV10", "starting_structure": "a calculated one from the Alexandria database"}, "ground_state": {"method": "r²SCAN+rVV10", "program": "dft", "energy_above_hull_meV_per_atom": 32, "band_gap_eV": 1.85, "band_gap_with_spin_orbit_eV": 1.82, "magnetic_order": "none"}, "notes_on_the_results": {"notes": ["At their nearest, the two edges' k-points lie 0.16 Å⁻¹ apart."]}, "run_times": {"this_property": ["HSE06 single point with band energies, 2 runs (20 atoms): 22 s (18 k-points, bands at 4 k-points) and 24 s (15 k-points, bands at 2 k-points) on 16 vCPUs (AMD EPYC).", "HSE06+SOC single point with band energies (20 atoms, 15 k-points, bands at 2 k-points): 1.7 min on 32 vCPUs (AMD EPYC).", "Together these used 68 vCPU-minutes."]}}